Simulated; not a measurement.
{"series": "Reductive elimination of H–X from SiHX3, in the gas", "what_changes": "the ligand X", "about": "These values are gathered from the members' own records, and the series may have further members that aren't given here. A pair of members is compared in the methods that have both. The methods disagree on it if two put it in opposite orders, each by more than any stated margin, and it's otherwise too close to tell if one is within that margin. Signs are counted likewise. A percentage is null where the mean size is within the margin. Agreement between methods doesn't show that they're right.", "quantities": [{"quantity": "the reaction's enthalpy at 298 K, in kJ/mol", "methods_and_checks": ["Single points, in Gaussian bases, on PBE0-D3(BJ) structures, with shared vibrational and spin–orbit terms. CCSD(T) is in a triple-zeta basis, with MP2's correction to quadruple zeta. A member may never have been made. The check that follows covers only the members that are marked as within it. On 16 measured enthalpies of reductive elimination (of H2, CH4, SiH4 or a halogen, mostly from groups 13 and 14), ωB97M-V is off by a mean of 11 kJ/mol (3.7%), and passes the marks that were set beforehand."], "members": [{"member": "SiH4 (X = H)", "note": "It's within the check.", "ωB97M-V": 235.3, "PBE0-D3(BJ)": 251.0, "r²SCAN-D4": 255.1, "ωB97M(2)": 240.9, "CCSD(T)": 236.6}, {"member": "SiHMe3 (X = Me)", "note": "It's within the check.", "ωB97M-V": 217.6, "PBE0-D3(BJ)": 229.5, "r²SCAN-D4": 234.9, "ωB97M(2)": 221.2, "CCSD(T)": 218.8}, {"member": "SiHCl3 (X = Cl)", "note": "It's within the check.", "ωB97M-V": 221.8, "PBE0-D3(BJ)": 234.3, "r²SCAN-D4": 243.1, "ωB97M(2)": 227.3, "CCSD(T)": 228.9}, {"member": "SiH(NMe2)3 (X = NMe2, dimethylamido)", "ωB97M-V": 195.1, "PBE0-D3(BJ)": 198.4, "r²SCAN-D4": 202.4, "ωB97M(2)": 194.7, "CCSD(T)": 196.5}], "agreement": {"margin": 4.0, "all methods": {"on_each_member's_sign": {"agree": 4, "disagree": 0}, "on_each_pair's_order": {"agree": 6, "disagree": 0}}, "PBE0-D3(BJ) against ωB97M-V": {"on_each_member's_sign": {"agree": 4, "disagree": 0}, "on_each_pair's_order": {"agree": 6, "disagree": 0}, "mean_difference": 10.9, "mean_absolute_difference_as_percent_of_the_mean_size": 5.0, "mean_absolute_difference_in_changes_between_members_as_percent_of_their_mean_size": 30.3}, "r²SCAN-D4 against ωB97M-V": {"on_each_member's_sign": {"agree": 4, "disagree": 0}, "on_each_pair's_order": {"agree": 6, "disagree": 0}, "mean_difference": 16.4, "mean_absolute_difference_as_percent_of_the_mean_size": 7.6, "mean_absolute_difference_in_changes_between_members_as_percent_of_their_mean_size": 35.7}, "ωB97M(2) against ωB97M-V": {"on_each_member's_sign": {"agree": 4, "disagree": 0}, "on_each_pair's_order": {"agree": 6, "disagree": 0}, "mean_difference": 3.57, "mean_absolute_difference_as_percent_of_the_mean_size": 1.7, "mean_absolute_difference_in_changes_between_members_as_percent_of_their_mean_size": 15.9}, "CCSD(T) against ωB97M-V": {"on_each_member's_sign": {"agree": 4, "disagree": 0}, "on_each_pair's_order": {"agree": 6, "disagree": 0}, "mean_difference": 2.75, "mean_absolute_difference_as_percent_of_the_mean_size": 1.3, "mean_absolute_difference_in_changes_between_members_as_percent_of_their_mean_size": 14.3}}}, {"quantity": "the saddle point's enthalpy over the separate reactants at 298 K, in kJ/mol", "methods_and_checks": ["Single points, in Gaussian bases, on PBE0-D3(BJ) structures, with shared vibrational and spin–orbit terms. CCSD(T) is in a triple-zeta basis, with MP2's correction to quadruple zeta. A member may never have been made. The check that follows covers only the members that are marked as within it. A check on 9 measured activation energies (of β-hydride elimination from alkyls of B, Al and Ga, and of the decay of SiH4, Si2H6 and GeH4) missed its marks, as only 5 gave a saddle in PBE0. With ωB97M-V added for such saddles, 9 of the same cases give one, and ωB97M-V is off by a mean of 10 kJ/mol (6.3%), and most on Si2H6, whose saddle lies under its products. Its changes between like molecules are 83% off, and too few are clear for a verdict."], "members": [{"member": "SiH4 (X = H)", "note": "It's within the check. In enthalpy the saddle lies below the separate products, so parting those takes more than this barrier.", "ωB97M-V": 233.6, "PBE0-D3(BJ)": 222.5, "r²SCAN-D4": 218.6, "ωB97M(2)": 243.5, "CCSD(T)": 238.6}, {"member": "SiHMe3 (X = Me)", "note": "It's within the check.", "ωB97M-V": 317.6, "PBE0-D3(BJ)": 304.3, "r²SCAN-D4": 299.0, "ωB97M(2)": 322.5, "CCSD(T)": 314.9}, {"member": "SiHCl3 (X = Cl)", "ωB97M-V": 288.9, "PBE0-D3(BJ)": 272.1, "r²SCAN-D4": 266.7, "ωB97M(2)": 296.3, "CCSD(T)": 292.2}, {"member": "SiH(NMe2)3 (X = NMe2, dimethylamido)", "ωB97M-V": 298.9, "PBE0-D3(BJ)": 283.0, "r²SCAN-D4": 276.1, "ωB97M(2)": 299.7, "CCSD(T)": 296.1}], "agreement": {"margin": 4.0, "all methods": {"on_each_member's_sign": {"agree": 4, "disagree": 0}, "on_each_pair's_order": {"agree": 5, "disagree": 0, "too_close_to_tell": 1}}, "PBE0-D3(BJ) against ωB97M-V": {"on_each_member's_sign": {"agree": 4, "disagree": 0}, "on_each_pair's_order": {"agree": 6, "disagree": 0}, "mean_difference": -14.3, "mean_absolute_difference_as_percent_of_the_mean_size": 5.0, "mean_absolute_difference_in_changes_between_members_as_percent_of_their_mean_size": 7.5}, "r²SCAN-D4 against ωB97M-V": {"on_each_member's_sign": {"agree": 4, "disagree": 0}, "on_each_pair's_order": {"agree": 6, "disagree": 0}, "mean_difference": -19.6, "mean_absolute_difference_as_percent_of_the_mean_size": 6.9, "mean_absolute_difference_in_changes_between_members_as_percent_of_their_mean_size": 10.3}, "ωB97M(2) against ωB97M-V": {"on_each_member's_sign": {"agree": 4, "disagree": 0}, "on_each_pair's_order": {"agree": 5, "disagree": 0, "too_close_to_tell": 1}, "mean_difference": 5.75, "mean_absolute_difference_as_percent_of_the_mean_size": 2.0, "mean_absolute_difference_in_changes_between_members_as_percent_of_their_mean_size": 11.4}, "CCSD(T) against ωB97M-V": {"on_each_member's_sign": {"agree": 4, "disagree": 0}, "on_each_pair's_order": {"agree": 5, "disagree": 0, "too_close_to_tell": 1}, "mean_difference": 0.7, "mean_absolute_difference_as_percent_of_the_mean_size": 1.2, "mean_absolute_difference_in_changes_between_members_as_percent_of_their_mean_size": 11.2}}}]}